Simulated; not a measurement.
{"formula": "Li2Ti2O5", "space_group": "C2/m", "property": "effective masses", "method": {"name": "r²SCAN without spin–orbit coupling or phonons, as the bare bands' conductivity masses, averaged over each edge's carriers at 300 K", "program": "The DFT code and BoltzTraP2 26.3.1", "known_error": "In our tests against HSE06 with spin–orbit coupling, r²SCAN's mean masses were 8% off for the electrons of 12 semiconductors and 13% off for the holes of nine, which were mostly too light."}, "notes": ["A carrier's mass is the harmonic mean over directions.", "The distance to the next band is the least at one k-point, among the states within 0.1 eV of the edge.", "The remaining notes are on the crystal's structure and ground state.", "In a wide-gap oxide of Ti, V, Nb, Ta, Mo or W, the gap in r²SCAN is typically 0 to 15% below the measured edge of absorption, by our tests."], "caution": "The crystal's structure or ground state is in some doubt; see the notes after the results.", "values": {"electron_mass_mₑ": 2.5, "electron_masses_by_direction_mₑ": {"along b": 1.3, "at 2° from a": 2.8, "at 2° from the normal to the ab plane": 25}, "electron_density_of_states_mass_mₑ": 3.5, "effective_density_of_conduction_states_at_300_K_per_cm3": 1.7e+20, "conduction_bottom_at": "Γ", "distance_to_the_next_conduction_band_eV": 0.73, "hole_mass_mₑ": 2.6, "hole_masses_by_direction_mₑ": {"at 7° from [101]": 1.1, "along b": 7.6, "at 28° from c": 8.2}, "hole_density_of_states_mass_mₑ": 6.1, "effective_density_of_valence_states_at_300_K_per_cm3": 3.7e+20, "valence_top_at": "Γ", "distance_to_the_next_valence_band_eV": 0.09}, "structure": {"cell": {"a": 12.356, "b": 3.455, "c": 5.317, "beta": 92.32}, "sites": [["Li", "4i", 0.3287, 0, 0.4315], ["Ti", "4i", 0.1448, 0, 0.0775], ["O", "2a", 0, 0, 0], ["O", "4i", 0.1597, 0, 0.4052], ["O", "4i", 0.323, 0, 0.059]], "relaxed_in": "r²SCAN", "starting_structure": "a calculated one from the Alexandria database"}, "ground_state": {"method": "r²SCAN", "program": "dft", "energy_above_hull_meV_per_atom": 75, "magnetic_order": "none"}, "notes_on_the_results": {"notes": ["The remaining notes are on the crystal's structure and ground state.", "Learned potentials relaxed some other structures of this formula and put them higher, and DFT didn't calculate them, so one may still be lower."]}, "run_times": {"this_property": ["r²SCAN single point with band energies (9 atoms, 100 k-points, bands at 137 k-points): 22 s on 4 vCPUs (Intel Xeon).", "r²SCAN single point with band energies, 4 runs (9 atoms, 100 k-points): from 5 s (bands at 262 k-points) to 11 s (bands at 320 k-points) on 16 vCPUs (Intel Xeon), summing to 31 s.", "BoltzTraP2, band interpolation and Boltzmann transport (9 atoms, 3 bands, 658 irreducible k-points): 14 s on 4 vCPUs (AMD EPYC).", "Together these used 11 vCPU-minutes."]}}